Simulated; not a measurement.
{"formula": "Pd3PtGe", "space_group": "C2/m", "property": "Bader charges", "method": {"name": "r²SCAN, with Bader's analysis of the density", "program": "our DFT code", "known_error": "In our tests on over 100 crystals, our DFT code's and VASP's mean charges of an element differed by 0.01 e in the median, and by about 0.3 e at most, in perchlorates, where our DFT code's match a calculation with all the electrons."}, "notes": ["Sites are numbered by element in the order of the structure's list, and are given only where an element's atoms differ by 0.05 e or more.", "A Bader charge is not an oxidation state: in a salt it's usually smaller, and in an alloy it also counts how the atoms share the space.", "Our own script averages the atoms' charges, and gives any maximum of the density on a bond between two like atoms of a non-metal or metalloid to those atoms.", "Electrons between the atoms, as in an electride, count as an atom's unless the density has a maximum there.", "The values leave out spin–orbit coupling."], "values": {"mean_charges_e": {"Pd": -0.1, "Pt": -0.39, "Ge": 0.68}, "charges_of_unlike_sites_e": {"Pd1": -0.14, "Pd2": -0.12, "Pd3": -0.04}, "mean_basin_volumes_Å3": {"Pd": 15.6, "Pt": 17.3, "Ge": 11.7}}, "structure": {"cell": {"a": 11.644, "b": 2.876, "c": 9.085, "beta": 94.45}, "sites": [["Pd", "4i", 0.1174, 0, 0.4691], ["Pd", "4i", 0.2618, 0, 0.7358], ["Pd", "4i", 0.3467, 0, 0.0426], ["Pt", "4i", 0.0404, 0, 0.1637], ["Ge", "4i", 0.4172, 0, 0.3135]], "relaxed_in": "r²SCAN", "starting_structure": "a calculated one from the Alexandria database"}, "ground_state": {"method": "r²SCAN", "program": "our DFT code", "energy_above_hull_meV_per_atom": 81, "magnetic_order": "none"}, "run_times": {"this_property": ["Our DFT code, r²SCAN single point with Bader charges (10 atoms, 648 k-points): 28 s on 16 vCPUs (Intel Xeon)."]}}